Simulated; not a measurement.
{"material": "amorphous Al₀.₇B₀.₃O₁.₂₉N₀.₁₄ on GaN", "family": "amorphous insulators on GaN and silicon carbide", "design": {"channel": "GaN", "host": "Al", "guest": "B", "share": 0.3, "nitrogen": 0.1}, "what": "one cell of amorphous Al₀.₇B₀.₃O₁.₂₉N₀.₁₄", "formula": "Al37B16N7O69", "method": "Quenched from the melt with the learned potential PET-MAD, which also gave the vibrations, and relaxed with its cell in r²SCAN (our DFT code). The gap with vibrations is from one snapshot, so its difference from the gap at rest is noisy. A gap is at Γ. It passes over one filled level for every 20 anions, and up to as many empty ones that are spread over fewer than ten atoms. The optical permittivity is from r²SCAN in VASP.", "check_against_measurements": {"summary": "Barriers for holes were compared with 18 photoemission values from three groups, mostly of simple oxides on GaN. A change of insulator within one group's values was 0.63 eV off, against 1.03 eV for predicting no change, but among the metal oxides alone it was hardly better than predicting no change. Barriers for electrons failed the same check (1.6 eV off, no better than no change), and oxynitrides, the interface's own dipole and the other properties are unchecked.", "properties": {"barrier for holes": {"bar": "missed, with an error in a change of 0.63 eV, where 0.5 was allowed and predicting no change gives 1.03", "least_change_taken_as_resolved": "0.65 eV"}}, "failed": {"barrier for electrons": "an error in a change of 1.63 eV, against a bar of 0.50 and 1.60 for predicting no change"}}, "known_limit": "Against 12 measured cases on GaN and SiC, ten of this method's conduction edges were within about 0.8 eV, as often high as low. MgO's was about 3 eV too low, and that of an oxide of Al and Ti 1.5 eV too high. So a change in the barrier for electrons between insulators was no better than predicting none.", "caveats": ["By our own rule, a cell is partly crystallised if its cations' strongest Bragg peak is over half a perfect crystal's. Glassy ones have 0.15 to 0.4 of it, and some lie between.", "The hybrid's gaps of these glasses can miss those of real films by about 2 eV either way. Silica's is 9.9 eV against a measured 8.9 (Afanas'ev and Stesmans, 2000), and MgO's barriers on GaN are 2.3 eV for holes and 0.1 for electrons, against a measured 1.2 and 2.8 (Supardan and colleagues, 2019)."], "quench_ps": 14.1, "partly_crystallised": false, "density_g_cm3": 2.375, "optical_permittivity_zz": 2.433, "gap_ev": {"r2scan": 4.658, "hse06": 5.675, "dielectric_dependent_pbe0": 7.926, "dielectric_dependent_pbe0_with_vibrations": 7.749}, "cations": {"Al": {"anions_around": 4.27, "median_bond_angstrom": 1.804}, "B": {"anions_around": 3.0, "median_bond_angstrom": 1.384}}, "largest_force_left_ev_angstrom": 0.023, "structure_from_learned_potential": {"lattice_angstrom": [[11.828, 0.0, 0.0], [0.0, 11.828, 0.0], [0.0, 0.0, 11.828]], "sites_fractional": [["O", 0.3086, 0.3336, 0.7349], ["O", 0.2044, 0.6157, 0.1791], ["O", 0.7831, 0.6237, 0.8536], ["O", 0.0076, 0.3743, 0.6744], ["Al", 0.9182, 0.5161, 0.0828], ["O", 0.287, 0.6879, 0.573], ["O", 0.3048, 0.9549, 0.6771], ["O", 0.1619, 0.1627, 0.6748], ["O", 0.5167, 0.3561, 0.0832], ["Al", 0.0383, 0.8578, 0.6138], ["B", 0.9899, 0.4566, 0.3253], ["B", 0.8484, 0.4154, 0.4674], ["B", 0.8057, 0.352, 0.9538], ["Al", 0.7542, 0.5227, 0.2556], ["Al", 0.7196, 0.6459, 1.0], ["Al", 0.1858, 0.0269, 0.7561], ["N", 0.3844, 0.6994, 0.0161], ["O", 0.4869, 0.339, 0.5492], ["Al", 0.6951, 0.6379, 0.727], ["Al", 0.6711, 0.5941, 0.4919], ["O", 0.2433, 0.1346, 0.8687], ["O", 0.2699, 0.5412, 0.4101], ["O", 0.0123, 0.1857, 0.8707], ["O", 0.3769, 0.0198, 0.0308], ["Al", 0.445, 0.235, 0.4505], ["B", 0.4126, 0.1034, 0.099], ["O", 0.1067, 0.2442, 0.0831], ["B", 0.9232, 0.3181, 0.6267], ["O", 0.8144, 0.0497, 0.7894], ["O", 0.6411, 0.9511, 0.952], ["O", 0.4225, 0.7207, 0.3674], ["Al", 0.6674, 0.011, 0.8087], ["O", 0.5783, 0.6241, 0.0261], ["O", 0.7476, 0.7895, 0.0117], ["B", 0.3284, 0.7183, 0.9132], ["Al", 0.4117, 0.8274, 0.2605], ["O", 0.057, 0.9771, 0.2919], ["N", 0.9096, 0.3818, 0.003], ["O", 0.9209, 0.1996, 0.6446], ["O", 0.4345, 0.1465, 0.6227], ["Al", 0.1873, 0.2495, 0.7942], ["Al", 0.8881, 0.1763, 0.797], ["O", 0.9483, 0.3948, 0.4129], ["O", 0.4023, 0.5035, 0.6809], ["N", 0.1435, 0.7777, 0.6956], ["O", 0.3015, 0.2265, 0.4479], ["Al", 0.8931, 0.9134, 0.7726], ["O", 0.7358, 0.918, 0.5607], ["B", 0.4921, 0.6868, 0.0626], ["O", 0.1827, 0.9376, 0.8815], ["O", 0.0799, 0.0787, 0.4677], ["O", 0.1448, 0.1928, 0.2786], ["Al", 0.5994, 0.8569, 0.5962], ["O", 0.5302, 0.1098, 0.1286], ["Al", 0.6414, 0.2923, 0.8596], ["O", 0.1505, 0.0264, 0.107], ["O", 0.4993, 0.9351, 0.3048], ["Al", 0.0716, 0.4623, 0.7717], ["O", 0.4347, 0.5244, 0.2528], ["O", 0.1036, 0.4838, 0.3332], ["Al", 0.3812, 0.6291, 0.4793], ["Al", 0.303, 0.7999, 0.6743], ["O", 0.7707, 0.488, 0.4215], ["O", 0.0148, 0.5949, 0.7612], ["O", 0.9115, 0.1457, 0.1981], ["O", 0.5033, 0.7385, 0.1736], ["Al", 0.1553, 0.6344, 0.6384], ["Al", 0.4408, 0.0056, 0.6395], ["O", 0.2769, 0.8357, 0.1879], ["O", 0.6143, 0.1445, 0.8801], ["Al", 0.0387, 0.1093, 0.6118], ["B", 0.0562, 0.9736, 0.4087], ["O", 0.7495, 0.8627, 0.8198], ["O", 0.7882, 0.5836, 0.1164], ["O", 0.2927, 0.3848, 0.2023], ["B", 0.3082, 0.4509, 0.7107], ["B", 0.716, 0.8609, 0.9333], ["O", 0.8342, 0.3623, 0.5679], ["Al", 0.4475, 0.381, 0.2084], ["Al", 0.2126, 0.1294, 0.3947], ["Al", 0.2367, 0.035, 0.9814], ["N", 0.0304, 0.9856, 0.7022], ["O", 0.4968, 0.2876, 0.3124], ["O", 0.2741, 0.0053, 0.3424], ["O", 0.8924, 0.8179, 0.6413], ["B", 0.4748, 0.7291, 0.7543], ["O", 0.5167, 0.5657, 0.4986], ["O", 0.1283, 0.3672, 0.872], ["Al", 0.5231, 0.6378, 0.2855], ["Al", 0.4419, 0.2762, 0.681], ["O", 0.5702, 0.6819, 0.7919], ["Al", 0.1191, 0.8078, 0.8476], ["Al", 0.2522, 0.7162, 0.0917], ["O", 0.0466, 0.8786, 0.4681], ["O", 0.3453, 0.1838, 0.1412], ["O", 0.9691, 0.8085, 0.8602], ["B", 0.504, 0.9917, 0.4027], ["O", 0.6686, 0.5179, 0.6386], ["B", 0.6292, 0.3865, 0.0885], ["O", 0.5515, 0.3406, 0.7549], ["O", 0.9831, 0.6115, 0.9962], ["N", 0.7087, 0.7225, 0.5878], ["O", 0.0944, 0.5751, 0.5157], ["O", 0.4718, 0.7817, 0.6448], ["O", 0.206, 0.7278, 0.9433], ["O", 0.7989, 0.2889, 0.8421], ["O", 0.6683, 0.4182, 0.1947], ["Al", 0.5327, 0.4627, 0.6198], ["Al", 0.9324, 0.6589, 0.8688], ["Al", 0.2248, 0.2602, 0.1729], ["O", 0.5244, 0.107, 0.3978], ["Al", 0.0512, 0.1246, 0.1803], ["N", 0.6904, 0.3708, 0.9846], ["O", 0.2055, 0.507, 0.7117], ["O", 0.6617, 0.6254, 0.3312], ["O", 0.5676, 0.9657, 0.7097], ["O", 0.7214, 0.1636, 0.2609], ["N", 0.3651, 0.7393, 0.8036], ["O", 0.4957, 0.9415, 0.5084], ["O", 0.9216, 0.4901, 0.2387], ["Al", 0.633, 0.0847, 0.0193], ["Al", 0.5776, 0.1692, 0.2664], ["O", 0.7629, 0.1208, 0.0692], ["B", 0.1522, 0.5348, 0.4288], ["Al", 0.031, 0.2964, 0.9678], ["B", 0.7991, 0.1435, 0.1769], ["Al", 0.1949, 0.9522, 0.2322], ["Al", 0.2771, 0.5214, 0.2571], ["B", 0.7862, 0.8191, 0.5876]]}, "structure_after_r2scan": {"lattice_angstrom": [[11.685, 0.081, -0.02], [0.081, 12.263, -0.284], [-0.02, -0.284, 11.585]], "sites_fractional": [["O", 0.3164, 0.3343, 0.73], ["O", 0.2059, 0.611, 0.1695], ["O", 0.7881, 0.6266, 0.849], ["O", 0.9858, 0.3808, 0.6731], ["Al", 0.9205, 0.522, 0.0788], ["O", 0.2889, 0.6823, 0.5827], ["O", 0.3034, 0.9598, 0.6714], ["O", 0.1582, 0.1612, 0.6732], ["O", 0.5206, 0.3401, 0.0949], ["Al", 0.0386, 0.8608, 0.6071], ["B", 0.9877, 0.46, 0.3242], ["B", 0.8439, 0.4113, 0.4622], ["B", 0.813, 0.3481, 0.9607], ["Al", 0.7556, 0.5271, 0.256], ["Al", 0.7191, 0.6453, 0.9965], ["Al", 0.1824, 0.0316, 0.7532], ["N", 0.3806, 0.6921, 0.0107], ["O", 0.4973, 0.3368, 0.5569], ["Al", 0.6939, 0.6427, 0.7254], ["Al", 0.6718, 0.5964, 0.4909], ["O", 0.2508, 0.1372, 0.8648], ["O", 0.2685, 0.5508, 0.404], ["O", 0.0058, 0.175, 0.8853], ["O", 0.3809, 0.0199, 0.0292], ["Al", 0.4441, 0.2283, 0.4616], ["B", 0.4137, 0.1013, 0.1038], ["O", 0.1144, 0.2519, 0.0831], ["B", 0.91, 0.3134, 0.6245], ["O", 0.8118, 0.0443, 0.7875], ["O", 0.6286, 0.9383, 0.9529], ["O", 0.4218, 0.7246, 0.3664], ["Al", 0.6658, 0.0042, 0.8142], ["O", 0.577, 0.6158, 0.0147], ["O", 0.7399, 0.7849, 0.0105], ["B", 0.3277, 0.728, 0.9112], ["Al", 0.4119, 0.8234, 0.2563], ["O", 0.0557, 0.9739, 0.2847], ["N", 0.9196, 0.3909, 0.9951], ["O", 0.9164, 0.2, 0.6483], ["O", 0.4403, 0.1519, 0.6182], ["Al", 0.2059, 0.2496, 0.7867], ["Al", 0.8863, 0.167, 0.801], ["O", 0.9478, 0.3975, 0.4084], ["O", 0.4076, 0.5002, 0.6893], ["N", 0.1412, 0.7835, 0.6927], ["O", 0.2987, 0.2264, 0.4539], ["Al", 0.8926, 0.9133, 0.7721], ["O", 0.731, 0.9061, 0.5462], ["B", 0.4908, 0.6779, 0.0554], ["O", 0.1808, 0.9486, 0.8782], ["O", 0.0764, 0.0768, 0.4644], ["O", 0.1439, 0.1967, 0.2809], ["Al", 0.5942, 0.8599, 0.5896], ["O", 0.5304, 0.1048, 0.1392], ["Al", 0.6448, 0.2713, 0.885], ["O", 0.1525, 0.034, 0.1032], ["O", 0.498, 0.9309, 0.2968], ["Al", 0.07, 0.4576, 0.7665], ["O", 0.437, 0.5269, 0.2495], ["O", 0.1017, 0.4874, 0.3301], ["Al", 0.3775, 0.6367, 0.4743], ["Al", 0.3013, 0.8068, 0.6712], ["O", 0.7695, 0.4892, 0.4231], ["O", 0.0287, 0.596, 0.763], ["O", 0.9153, 0.1609, 0.1945], ["O", 0.5042, 0.7304, 0.1699], ["Al", 0.152, 0.6349, 0.6498], ["Al", 0.4387, 0.0145, 0.6361], ["O", 0.2732, 0.8337, 0.1867], ["O", 0.6202, 0.1295, 0.8992], ["Al", 0.0326, 0.1078, 0.6099], ["B", 0.0562, 0.9725, 0.4021], ["O", 0.7501, 0.8633, 0.8199], ["O", 0.7836, 0.5801, 0.1126], ["O", 0.2995, 0.3835, 0.2134], ["B", 0.3118, 0.4479, 0.7098], ["B", 0.7093, 0.8542, 0.9327], ["O", 0.8244, 0.3461, 0.5519], ["Al", 0.4579, 0.3829, 0.2244], ["Al", 0.2093, 0.1318, 0.3963], ["Al", 0.2411, 0.0439, 0.9785], ["N", 0.0277, 0.9886, 0.6989], ["O", 0.4975, 0.2871, 0.3264], ["O", 0.2737, 0.0119, 0.339], ["O", 0.8923, 0.8216, 0.6356], ["B", 0.4761, 0.7432, 0.7529], ["O", 0.5111, 0.566, 0.4876], ["O", 0.1276, 0.3576, 0.8597], ["Al", 0.5245, 0.6381, 0.2835], ["Al", 0.457, 0.2775, 0.6887], ["O", 0.5725, 0.6987, 0.7926], ["Al", 0.1196, 0.8213, 0.847], ["Al", 0.2466, 0.714, 0.089], ["O", 0.0488, 0.8819, 0.4611], ["O", 0.3441, 0.1809, 0.144], ["O", 0.969, 0.8117, 0.8608], ["B", 0.5009, 0.9917, 0.3955], ["O", 0.6604, 0.5245, 0.6358], ["B", 0.631, 0.3786, 0.1032], ["O", 0.5541, 0.3187, 0.7861], ["O", 0.9819, 0.6201, 0.0002], ["N", 0.7107, 0.7203, 0.5871], ["O", 0.0933, 0.5794, 0.5184], ["O", 0.4715, 0.7864, 0.639], ["O", 0.203, 0.7419, 0.9418], ["O", 0.7993, 0.2776, 0.8511], ["O", 0.6571, 0.428, 0.21], ["Al", 0.526, 0.4717, 0.6025], ["Al", 0.9385, 0.6653, 0.869], ["Al", 0.2297, 0.2636, 0.182], ["O", 0.5218, 0.1035, 0.3942], ["Al", 0.0552, 0.1371, 0.17], ["N", 0.7007, 0.3555, 0.0057], ["O", 0.2064, 0.4994, 0.7071], ["O", 0.6645, 0.6302, 0.3335], ["O", 0.5658, 0.9698, 0.7065], ["O", 0.7242, 0.1783, 0.2633], ["N", 0.3665, 0.7591, 0.8047], ["O", 0.491, 0.9461, 0.5029], ["O", 0.9183, 0.4966, 0.2386], ["Al", 0.6331, 0.0637, 0.0328], ["Al", 0.5793, 0.1733, 0.273], ["O", 0.7669, 0.0783, 0.0876], ["B", 0.1507, 0.541, 0.4272], ["Al", 0.036, 0.2952, 0.9639], ["B", 0.8027, 0.139, 0.1827], ["Al", 0.1946, 0.9561, 0.2254], ["Al", 0.2787, 0.5221, 0.2492], ["B", 0.7842, 0.8144, 0.5812]]}, "run_times": ["r²SCAN and HSE06 on the channel's crystal in our DFT code (4 atoms): 11 s on 16 vCPUs (Intel Xeon).", "melt, quench and vibrations of the glass with PET-MAD, 6 runs (129 atoms): 2,394 to 2,671 s each on 4 vCPUs (AMD EPYC).", "r²SCAN relaxation of the glass in our DFT code, 6 runs (129 atoms): 239 to 489 s each on 16 vCPUs (Intel Xeon).", "levels of the glass in our DFT code, once with HSE06 and twice with dielectric-dependent PBE0, 6 runs (129 atoms): 213 to 372 s each on 16 vCPUs (Intel Xeon).", "melt and quench of the insulator on the channel with PET-MAD, 10 runs (315 atoms): 773 to 2,703 s each on 16 vCPUs (AMD EPYC, Intel Xeon).", "r²SCAN relaxation of the stack in our DFT code, 10 runs (405 atoms): 386 to 675 s each on 16 vCPUs (AMD EPYC, Intel Xeon)."]}